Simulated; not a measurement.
{"material": "ZrGe₂ on CdSe(0001)", "family": "semiconductors under one contact", "design": {"semiconductor": "CdSe", "face": "(0001)", "contact": "ZrGe2"}, "name": "ZrGe₂ on CdSe(0001)", "semiconductor": "CdSe", "semiconductor_face": "(0001)", "contact": "ZrGe2", "contact_structure": "C49", "contact_space_group": "Cmcm", "spin": "none, so any magnetic order is left out", "terminating_element": null, "segregated_element": null, "method": "Periodic cells of alternating semiconductor and contact, each with two interfaces and its own orientation of the contact, which takes the strain. The learned potential PET-MAD chose each cell's endings and arrangement. Our DFT code then relaxed all but the semiconductor's middle in r²SCAN (PAW, 480 eV). A barrier joins r²SCAN's Fermi level to the bulk's HSE06 band edges through the electrostatic potential in that middle, with spin–orbit coupling in the valence edge. It is the named face's, and the interface energy is the mean of that face's and the opposite one's. The interface energy is against the bulk semiconductor and the strained contact, whose strain energy is the learned potential's, at the chemical potentials given, which are in the middle of any range that is left free, and against the pure element for any added atoms. That with no reservoir has each cell at the potentials that favour it least, of those that the two crystals allow. A relaxation has settled once its forces are under 0.12 eV/Å and the next step promises under 0.03 eV, or once they are under 0.35 eV/Å and two steps have gained under 0.03 eV.", "check_against_measurements": {"summary": "The calculated electron barriers were compared with 84 published values, for cleanly laid metals and a few silicides on 16 semiconductors, and their difference between two semiconductors under one contact was 0.42 eV off (root mean square), or 0.38 eV without two partly finished cases. Diamond, SiC, GaN and ZnO were then set aside, as their barriers had been 0.6 to 1.2 eV off in separate checks of changing the contact, and on the other eleven it was 0.30 eV off, against 0.58 eV for predicting none, with barriers that were 0.16 eV too low on average, and nearly 0.4 eV on ZnS, ZnTe and CdTe. The difference between two contacts on one III–V crystal was worse than predicting none, and so was that between two nitrides or other such compounds on Si or Ge. On Ge, counting a later comparison, six of the seven contacts that were calculated under 0.35 eV measure 0.49 to 0.60. The ordered alloys, InAs, GaSb, AlSb, AlP, BP, BAs, BeTe, CdSe, the polar faces of CdS, compound contacts on any of these but Si and Ge, hole barriers, interface energies and the effect of changing the face are unchecked.", "properties": {"electron barrier": {"bar": "missed, with an error in a change of 0.42 eV, against a bar of 0.40 and 1.50 for predicting no change, once two partly finished cases are counted", "least_change_taken_as_resolved": "0.45 eV"}}, "failed": {"a barrier's change between two contacts on one III–V crystal": "an error in a change of 0.22 eV, against a bar of 0.40 and 0.17 for predicting no change", "a barrier's change between two nitrides or other such compounds on Si or Ge": "an error in a change of 0.36 eV, against a bar of 0.40 and 0.26 for predicting no change"}}, "notes": ["on this polar face the barrier is rough, as the potential's slope in the semiconductor's middle is followed in a straight line to the face", "every interface is clean and at 0 K; the search lets the outer 3 to 4 Å of each crystal mix, which for a reactive metal can take up most or all of the contact, as that may be only 11 Å thick", "the search is short and can miss the lowest arrangement, and the barriers have no image lowering or band bending", "the k-mesh is shifted to leave out the zone's centre, so states at a band's very edge aren't sampled; a negative barrier means that the Fermi level lies in the band, and its size is rough", "VASP supplied the band edges' small steps from the k-mesh to the true extrema, and the spin–orbit shift", "the search could add or remove outer atoms, so the element that meets the contact needn't be the one that usually ends this face"], "caution": "Some of these results are doubtful; see the notes after them.", "electron_barrier_eV": -0.62, "hole_barrier_eV": 2.04, "hse06_band_gap_eV": 1.41, "interface_energy_J_per_m2": -0.68, "interface_energy_with_no_reservoir_J_per_m2": 0.39, "values_are": "means over the cells", "cells_without_a_result": 0, "barrier_standard_error_eV": 0.08, "barrier_standard_error_is": "from the 0.14 eV by which such a contact's cells usually scatter", "chemical_potentials_against_the_elements_eV": {"Cd": -0.76, "Se": -0.76, "Zr": -0.94, "Ge": -0.47}, "cells": [{"contact_face": "(010)", "contact_strains_percent": [-1.2, -4.0], "area_angstrom2": 81.8, "formula": "Cd35Ge36Se43Zr24", "electron_barrier_eV": -0.69, "hole_barrier_eV": 2.1, "interface_energy_J_per_m2": -0.82, "rough_electron_barrier_at_the_opposite_face_eV": 0.6, "k_mesh": [4, 4, 1], "largest_force_eV_per_angstrom": 0.08, "relaxation_settled": true, "thickest_mixed_layer_angstrom": 0.0, "contact_atoms": 60, "contact_atoms_over_3.6_angstrom_from_the_semiconductors": 48, "structure_from_the_learned_potential": {"lattice_angstrom": [[0.0, 7.528, 0.0], [-10.865, -3.764, 0.0], [-4.187, -3.578, 40.693]], "species": ["Ge", "Ge", "Ge", "Ge", "Ge", "Ge", "Ge", "Ge", "Ge", "Ge", "Ge", "Ge", "Zr", "Zr", "Zr", "Zr", "Zr", "Zr", "Se", "Se", "Se", "Se", "Se", "Se", "Se", "Cd", "Cd", "Cd", "Cd", "Cd", "Se", "Se", "Se", "Se", "Se", "Cd", "Cd", "Cd", "Cd", "Cd", "Se", "Se", "Se", "Se", "Se", "Cd", "Cd", "Cd", "Cd", "Cd", "Se", "Se", "Se", "Se", "Se", "Cd", "Cd", "Cd", "Cd", "Cd", "Se", "Se", "Se", "Se", "Se", "Cd", "Cd", "Cd", "Cd", "Cd", "Se", "Se", "Se", "Se", "Se", "Cd", "Cd", "Cd", "Cd", "Cd", "Se", "Se", "Se", "Se", "Se", "Cd", "Cd", "Cd", "Cd", "Cd", "Se", "Se", "Se", "Se", "Se", "Se", "Zr", "Zr", "Zr", "Zr", "Zr", "Zr", "Ge", "Ge", "Ge", "Ge", "Ge", "Ge", "Ge", "Ge", "Ge", "Ge", "Ge", "Ge", "Zr", "Zr", "Zr", "Zr", "Zr", "Zr", "Ge", "Ge", "Ge", "Ge", "Ge", "Ge", "Ge", "Ge", "Ge", "Ge", "Ge", "Ge", "Zr", "Zr", "Zr", "Zr", "Zr", "Zr"], "cartesian_positions_angstrom": [[-4.789, 5.804, -17.731], [-8.407, 2.041, -17.711], [-1.162, 5.802, -17.709], [-4.777, 2.039, -17.716], [-6.592, 3.923, -17.705], [-6.592, 0.157, -17.696], [-8.42, -1.725, -17.684], [-2.98, 3.916, -17.688], [-2.977, 0.162, -17.684], [-1.161, 2.039, -17.664], [-10.22, 3.931, -17.648], [-10.221, 0.149, -17.646], [-2.996, 5.801, -15.55], [-6.596, -1.739, -15.542], [-6.565, 2.058, -15.536], [-10.21, 2.049, -15.509], [-2.981, 2.044, -15.483], [-10.24, -1.72, -15.373], [-8.335, 0.205, -14.486], [-8.332, 3.888, -14.458], [-4.793, 0.122, -14.44], [-1.248, 4.003, -14.436], [-4.802, 3.949, -14.421], [-1.215, 0.065, -14.423], [-10.274, -1.676, -12.445], [-1.964, 2.596, -11.891], [-4.336, 1.238, -11.874], [-6.841, 2.591, -11.883], [-10.04, 3.301, -11.728], [-9.18, 0.666, -11.737], [-4.355, 0.005, -9.425], [-2.18, 3.759, -9.422], [-6.513, 3.782, -9.419], [-8.662, 0.032, -9.195], [-0.008, 7.529, -9.201], [-10.894, -1.208, -8.419], [-6.471, -1.261, -8.433], [-8.64, 2.567, -8.37], [-2.207, 6.261, -8.445], [-4.347, 2.502, -8.427], [-10.865, -1.255, -5.757], [-6.519, -1.255, -5.757], [-8.692, 2.509, -5.757], [-2.173, 6.273, -5.757], [-4.346, 2.509, -5.757], [-8.692, 0.0, -4.877], [-4.346, 0.0, -4.877], [-6.519, 3.764, -4.877], [0.0, 0.0, -4.877], [-2.173, 3.764, -4.877], [-8.692, 0.0, -2.212], [-4.346, 0.0, -2.212], [-6.519, 3.764, -2.212], [0.0, 0.0, -2.212], [-2.173, 3.764, -2.212], [-10.865, -1.255, -1.332], [-6.519, -1.255, -1.332], [-8.692, 2.509, -1.332], [-2.173, 6.273, -1.332], [-4.346, 2.509, -1.332], [-10.865, -1.255, 1.332], [-6.519, -1.255, 1.332], [-8.692, 2.509, 1.332], [-2.173, 6.273, 1.332], [-4.346, 2.509, 1.332], [-8.692, 0.0, 2.212], [-4.346, 0.0, 2.212], [-6.519, 3.764, 2.212], [0.0, 0.0, 2.212], [-2.173, 3.764, 2.212], [-8.692, 0.0, 4.877], [-4.346, 0.0, 4.877], [-6.519, 3.764, 4.877], [0.0, 0.0, 4.877], [-2.173, 3.764, 4.877], [-10.865, -1.255, 5.757], [-6.519, -1.255, 5.757], [-8.692, 2.509, 5.757], [-2.173, 6.273, 5.757], [-4.346, 2.509, 5.757], [-10.869, -1.175, 8.457], [-6.482, -1.22, 8.446], [-8.719, 2.509, 8.452], [-2.136, 6.277, 8.449], [-4.39, 2.531, 8.443], [0.007, 7.599, 9.235], [-6.564, 3.799, 9.252], [-4.293, 0.026, 9.267], [-8.652, 0.027, 9.368], [-2.227, 3.79, 9.343], [-7.208, 0.342, 11.893], [-3.5, 4.103, 11.894], [-10.78, 0.354, 11.902], [-3.569, 0.329, 11.916], [-7.146, 4.094, 11.922], [-10.79, -3.434, 11.942], [-5.352, 2.218, 13.04], [-5.358, -1.542, 13.04], [-1.722, 2.237, 13.048], [-8.982, -1.525, 13.052], [-1.725, 5.968, 13.05], [-8.981, 2.203, 13.054], [-5.349, 4.102, 15.179], [-1.733, 0.339, 15.184], [-5.357, 0.339, 15.18], [-8.973, 4.103, 15.186], [-1.729, 4.103, 15.194], [-8.976, 0.34, 15.198], [-3.543, 2.22, 15.208], [-7.164, -1.544, 15.211], [-3.544, 5.984, 15.209], [-7.163, 2.22, 15.213], [-10.787, -1.544, 15.219], [-10.787, 2.221, 15.223], [-10.787, 0.338, 17.414], [-10.787, -3.425, 17.407], [-3.543, 4.102, 17.403], [-3.542, 0.338, 17.401], [-7.162, 4.102, 17.403], [-7.162, 0.339, 17.407], [-1.736, 2.219, 18.23], [-1.734, 5.986, 18.225], [-5.35, 2.221, 18.228], [-5.351, -1.543, 18.22], [-8.972, 2.222, 18.228], [-8.973, -1.545, 18.225], [-10.789, -1.542, 19.976], [-10.789, 2.225, 19.976], [-3.543, 2.223, 19.982], [-3.543, 5.988, 19.973], [-7.155, 2.224, 19.977], [-7.155, -1.541, 19.972], [-1.738, 0.339, 20.808], [-1.738, 4.109, 20.804], [-5.347, 0.337, 20.812], [-5.347, 4.111, 20.811], [-8.971, 0.339, 20.78], [-8.971, 4.108, 20.786]]}, "structure_relaxed_in_r2scan": {"lattice_angstrom": [[0.0, 7.528, 0.0], [-10.865, -3.764, 0.0], [-4.199, -3.587, 40.672]], "species": ["Ge", "Ge", "Ge", "Ge", "Ge", "Ge", "Ge", "Ge", "Ge", "Ge", "Ge", "Ge", "Zr", "Zr", "Zr", "Zr", "Zr", "Zr", "Se", "Se", "Se", "Se", "Se", "Se", "Se", "Cd", "Cd", "Cd", "Cd", "Cd", "Se", "Se", "Se", "Se", "Se", "Cd", "Cd", "Cd", "Cd", "Cd", "Se", "Se", "Se", "Se", "Se", "Cd", "Cd", "Cd", "Cd", "Cd", "Se", "Se", "Se", "Se", "Se", "Cd", "Cd", "Cd", "Cd", "Cd", "Se", "Se", "Se", "Se", "Se", "Cd", "Cd", "Cd", "Cd", "Cd", "Se", "Se", "Se", "Se", "Se", "Cd", "Cd", "Cd", "Cd", "Cd", "Se", "Se", "Se", "Se", "Se", "Cd", "Cd", "Cd", "Cd", "Cd", "Se", "Se", "Se", "Se", "Se", "Se", "Zr", "Zr", "Zr", "Zr", "Zr", "Zr", "Ge", "Ge", "Ge", "Ge", "Ge", "Ge", "Ge", "Ge", "Ge", "Ge", "Ge", "Ge", "Zr", "Zr", "Zr", "Zr", "Zr", "Zr", "Ge", "Ge", "Ge", "Ge", "Ge", "Ge", "Ge", "Ge", "Ge", "Ge", "Ge", "Ge", "Zr", "Zr", "Zr", "Zr", "Zr", "Zr"], "cartesian_positions_angstrom": [[-4.78, 5.806, -17.742], [-8.396, 2.042, -17.704], [-1.143, 5.803, -17.711], [-4.768, 2.039, -17.717], [-6.583, 3.923, -17.712], [-6.583, 0.157, -17.701], [-8.413, -1.723, -17.692], [-2.966, 3.914, -17.704], [-2.964, 0.166, -17.699], [-1.15, 2.041, -17.672], [-10.207, 3.928, -17.656], [-10.209, 0.152, -17.653], [-2.978, 5.799, -15.569], [-6.578, -1.74, -15.562], [-6.556, 2.055, -15.53], [-10.204, 2.048, -15.504], [-2.974, 2.045, -15.498], [-10.224, -1.722, -15.387], [-8.326, 0.197, -14.485], [-8.313, 3.899, -14.456], [-4.774, 0.11, -14.455], [-1.232, 4.0, -14.452], [-4.774, 3.953, -14.443], [-1.205, 0.072, -14.436], [-10.268, -1.686, -12.465], [-1.976, 2.57, -11.898], [-4.37, 1.262, -11.901], [-6.865, 2.569, -11.935], [-10.061, 3.292, -11.731], [-9.216, 0.667, -11.726], [-4.352, 0.003, -9.413], [-2.178, 3.752, -9.402], [-6.529, 3.783, -9.394], [-8.669, 0.03, -9.171], [-0.019, 7.526, -9.186], [-10.892, -1.214, -8.427], [-6.471, -1.265, -8.452], [-8.647, 2.565, -8.379], [-2.215, 6.252, -8.458], [-4.362, 2.503, -8.445], [-10.865, -1.255, -5.757], [-6.519, -1.255, -5.757], [-8.692, 2.509, -5.757], [-2.173, 6.273, -5.757], [-4.346, 2.509, -5.757], [-8.692, 0.0, -4.877], [-4.346, 0.0, -4.877], [-6.519, 3.764, -4.877], [0.0, 0.0, -4.877], [-2.173, 3.764, -4.877], [-8.692, 0.0, -2.212], [-4.346, 0.0, -2.212], [-6.519, 3.764, -2.212], [0.0, 0.0, -2.212], [-2.173, 3.764, -2.212], [-10.865, -1.255, -1.332], [-6.519, -1.255, -1.332], [-8.692, 2.509, -1.332], [-2.173, 6.273, -1.332], [-4.346, 2.509, -1.332], [-10.865, -1.255, 1.332], [-6.519, -1.255, 1.332], [-8.692, 2.509, 1.332], [-2.173, 6.273, 1.332], [-4.346, 2.509, 1.332], [-8.692, 0.0, 2.212], [-4.346, 0.0, 2.212], [-6.519, 3.764, 2.212], [0.0, 0.0, 2.212], [-2.173, 3.764, 2.212], [-8.692, 0.0, 4.877], [-4.346, 0.0, 4.877], [-6.519, 3.764, 4.877], [0.0, 0.0, 4.877], [-2.173, 3.764, 4.877], [-10.865, -1.255, 5.757], [-6.519, -1.255, 5.757], [-8.692, 2.509, 5.757], [-2.173, 6.273, 5.757], [-4.346, 2.509, 5.757], [-10.867, -1.178, 8.435], [-6.491, -1.211, 8.428], [-8.716, 2.496, 8.438], [-2.139, 6.269, 8.434], [-4.383, 2.541, 8.427], [0.008, 7.595, 9.228], [-6.563, 3.805, 9.254], [-4.3, 0.031, 9.27], [-8.669, 0.019, 9.434], [-2.208, 3.781, 9.386], [-7.196, 0.337, 11.881], [-3.508, 4.097, 11.882], [-10.779, 0.35, 11.891], [-3.562, 0.328, 11.9], [-7.146, 4.093, 11.909], [-10.786, -3.434, 11.926], [-5.354, 2.213, 13.056], [-5.353, -1.546, 13.055], [-1.724, 2.237, 13.052], [-8.98, -1.524, 13.053], [-1.722, 5.96, 13.062], [-8.979, 2.196, 13.065], [-5.345, 4.098, 15.183], [-1.734, 0.334, 15.182], [-5.358, 0.334, 15.182], [-8.971, 4.098, 15.185], [-1.727, 4.098, 15.194], [-8.975, 0.334, 15.196], [-3.54, 2.215, 15.202], [-7.162, -1.549, 15.204], [-3.544, 5.98, 15.204], [-7.158, 2.218, 15.207], [-10.785, -1.55, 15.209], [-10.785, 2.219, 15.215], [-10.786, 0.333, 17.419], [-10.785, -3.428, 17.413], [-3.541, 4.097, 17.412], [-3.541, 0.335, 17.409], [-7.162, 4.098, 17.411], [-7.162, 0.334, 17.413], [-1.734, 2.215, 18.217], [-1.732, 5.981, 18.214], [-5.35, 2.216, 18.217], [-5.35, -1.548, 18.212], [-8.972, 2.216, 18.218], [-8.973, -1.548, 18.216], [-10.79, -1.548, 19.96], [-10.789, 2.218, 19.96], [-3.542, 2.217, 19.965], [-3.541, 5.981, 19.962], [-7.156, 2.218, 19.962], [-7.156, -1.548, 19.96], [-1.737, 0.332, 20.765], [-1.734, 4.101, 20.762], [-5.347, 0.331, 20.767], [-5.345, 4.104, 20.768], [-8.972, 0.332, 20.737], [-8.973, 4.101, 20.74]]}}, {"contact_face": "(010)", "contact_strains_percent": [-0.2, -0.2], "area_angstrom2": 114.5, "formula": "Cd49Ge49Se58Zr32", "electron_barrier_eV": -0.63, "hole_barrier_eV": 2.05, "interface_energy_J_per_m2": -0.51, "rough_electron_barrier_at_the_opposite_face_eV": 0.27, "k_mesh": [4, 2, 1], "largest_force_eV_per_angstrom": 0.058, "relaxation_settled": true, "thickest_mixed_layer_angstrom": 0.0, "contact_atoms": 81, "contact_atoms_over_3.6_angstrom_from_the_semiconductors": 64, "structure_from_the_learned_potential": {"lattice_angstrom": [[0.0, 7.528, 0.0], [-15.211, -3.764, 0.0], [4.996, 2.36, 40.119]], "species": ["Ge", "Ge", "Ge", "Ge", "Ge", "Ge", "Ge", "Ge", "Ge", "Ge", "Ge", "Ge", "Ge", "Ge", "Ge", "Ge", "Zr", "Zr", "Zr", "Zr", "Zr", "Zr", "Zr", "Zr", "Ge", "Se", "Se", "Se", "Se", "Se", "Se", "Se", "Se", "Cd", "Cd", "Cd", "Cd", "Cd", "Cd", "Cd", "Se", "Se", "Se", "Se", "Se", "Se", "Se", "Cd", "Cd", "Cd", "Cd", "Cd", "Cd", "Cd", "Se", "Se", "Se", "Se", "Se", "Se", "Se", "Cd", "Cd", "Cd", "Cd", "Cd", "Cd", "Cd", "Se", "Se", "Se", "Se", "Se", "Se", "Se", "Cd", "Cd", "Cd", "Cd", "Cd", "Cd", "Cd", "Se", "Se", "Se", "Se", "Se", "Se", "Se", "Cd", "Cd", "Cd", "Cd", "Cd", "Cd", "Cd", "Se", "Se", "Se", "Se", "Se", "Se", "Se", "Cd", "Cd", "Cd", "Cd", "Cd", "Cd", "Cd", "Se", "Se", "Se", "Se", "Se", "Se", "Se", "Cd", "Cd", "Cd", "Cd", "Cd", "Cd", "Cd", "Se", "Se", "Se", "Se", "Se", "Se", "Se", "Se", "Zr", "Zr", "Zr", "Zr", "Zr", "Zr", "Zr", "Zr", "Ge", "Ge", "Ge", "Ge", "Ge", "Ge", "Ge", "Ge", "Ge", "Ge", "Ge", "Ge", "Ge", "Ge", "Ge", "Ge", "Zr", "Zr", "Zr", "Zr", "Zr", "Zr", "Zr", "Zr", "Ge", "Ge", "Ge", "Ge", "Ge", "Ge", "Ge", "Ge", "Ge", "Ge", "Ge", "Ge", "Ge", "Ge", "Ge", "Ge", "Zr", "Zr", "Zr", "Zr", "Zr", "Zr", "Zr", "Zr"], "cartesian_positions_angstrom": [[-2.728, 5.492, -17.367], [-4.624, -0.148, -17.361], [-6.523, 5.493, -17.354], [-0.833, -0.143, -17.338], [-0.823, 3.602, -17.338], [-8.42, 3.607, -17.336], [-14.124, 1.73, -17.322], [-4.625, 3.605, -17.347], [-6.516, 1.723, -17.336], [-8.422, -0.154, -17.323], [-2.723, 1.729, -17.326], [-10.32, 1.723, -17.294], [-10.329, -2.035, -17.286], [-12.219, 3.616, -17.28], [-14.129, -2.033, -17.281], [-12.226, -0.153, -17.274], [-0.857, 5.489, -15.218], [-4.615, 5.512, -15.22], [-8.408, -2.033, -15.179], [-8.38, 1.709, -15.154], [-4.618, 1.708, -15.158], [-12.211, 1.717, -15.117], [-0.849, 1.733, -15.128], [-12.245, -2.027, -15.042], [-10.268, -0.142, -14.314], [-10.207, 3.575, -14.175], [-14.275, 3.514, -14.169], [-14.218, -0.043, -14.142], [-2.752, 3.656, -14.15], [-6.48, 3.668, -14.148], [-6.462, -0.221, -14.129], [-2.764, -0.19, -14.118], [-12.357, -2.088, -12.242], [-8.855, 0.691, -12.078], [-4.518, 0.954, -11.971], [-12.17, 0.498, -11.852], [-14.911, -2.704, -11.796], [-1.916, 2.634, -11.75], [-11.266, 3.088, -11.657], [-6.873, 2.632, -11.647], [-8.739, -0.051, -9.45], [-4.359, -0.005, -9.426], [-15.176, 3.778, -9.334], [-2.212, 3.783, -9.353], [-6.514, 3.761, -9.291], [-13.092, 0.071, -9.295], [-10.772, 3.738, -9.152], [-15.257, -1.24, -8.402], [-10.939, -1.214, -8.427], [-13.015, 2.543, -8.381], [-6.541, -1.214, -8.439], [-8.627, 2.395, -8.383], [-2.174, 6.316, -8.445], [-4.337, 2.479, -8.404], [-15.211, -1.255, -5.757], [-10.865, -1.255, -5.757], [-13.038, 2.509, -5.757], [-6.519, -1.255, -5.757], [-8.692, 2.509, -5.757], [-2.173, 6.273, -5.757], [-4.346, 2.509, -5.757], [-13.038, 0.0, -4.877], [-8.692, 0.0, -4.877], [-10.865, 3.764, -4.877], [-4.346, 0.0, -4.877], [-6.519, 3.764, -4.877], [0.0, 0.0, -4.877], [-2.173, 3.764, -4.877], [-13.038, 0.0, -2.212], [-8.692, 0.0, -2.212], [-10.865, 3.764, -2.212], [-4.346, 0.0, -2.212], [-6.519, 3.764, -2.212], [0.0, 0.0, -2.212], [-2.173, 3.764, -2.212], [-15.211, -1.255, -1.332], [-10.865, -1.255, -1.332], [-13.038, 2.509, -1.332], [-6.519, -1.255, -1.332], [-8.692, 2.509, -1.332], [-2.173, 6.273, -1.332], [-4.346, 2.509, -1.332], [-15.211, -1.255, 1.332], [-10.865, -1.255, 1.332], [-13.038, 2.509, 1.332], [-6.519, -1.255, 1.332], [-8.692, 2.509, 1.332], [-2.173, 6.273, 1.332], [-4.346, 2.509, 1.332], [-13.038, 0.0, 2.212], [-8.692, 0.0, 2.212], [-10.865, 3.764, 2.212], [-4.346, 0.0, 2.212], [-6.519, 3.764, 2.212], [0.0, 0.0, 2.212], [-2.173, 3.764, 2.212], [-13.038, 0.0, 4.877], [-8.692, 0.0, 4.877], [-10.865, 3.764, 4.877], [-4.346, 0.0, 4.877], [-6.519, 3.764, 4.877], [0.0, 0.0, 4.877], [-2.173, 3.764, 4.877], [-15.211, -1.255, 5.757], [-10.865, -1.255, 5.757], [-13.038, 2.509, 5.757], [-6.519, -1.255, 5.757], [-8.692, 2.509, 5.757], [-2.173, 6.273, 5.757], [-4.346, 2.509, 5.757], [-15.157, -1.255, 8.452], [-10.89, -1.254, 8.457], [-13.055, 2.601, 8.459], [-6.602, -1.261, 8.443], [-8.624, 2.562, 8.445], [-2.262, 6.302, 8.439], [-4.254, 2.512, 8.44], [-13.022, 0.084, 9.24], [-8.747, 0.054, 9.245], [-2.091, 3.8, 9.252], [-4.457, 0.018, 9.279], [-6.405, 3.775, 9.302], [-10.814, 3.787, 9.363], [-0.095, 0.021, 9.339], [-1.446, 0.33, 11.883], [-9.208, 4.099, 11.888], [-5.404, 4.085, 11.893], [-12.916, 4.108, 11.905], [-5.278, 0.319, 11.9], [-1.559, 4.082, 11.917], [-9.119, 0.32, 11.928], [-12.94, 0.322, 11.94], [-3.42, 5.975, 12.988], [-3.425, 2.204, 12.989], [-7.247, -1.564, 12.994], [-7.25, 2.218, 12.993], [-14.818, 2.229, 13.004], [-14.819, -1.571, 13.006], [-11.044, -1.574, 13.013], [-11.043, 2.233, 13.011], [-5.333, 5.97, 15.114], [-5.334, 2.206, 15.113], [-1.528, 5.971, 15.118], [-3.437, 4.091, 15.118], [-7.228, 0.327, 15.122], [-1.529, 2.206, 15.121], [-3.423, 0.327, 15.12], [-9.135, 2.208, 15.13], [-14.839, 0.329, 15.129], [-9.134, -1.557, 15.133], [-12.935, 2.208, 15.138], [-11.032, 0.329, 15.137], [-7.241, 4.091, 15.128], [-12.935, -1.555, 15.143], [-14.832, -3.435, 15.142], [-11.035, 4.093, 15.152], [-5.334, 0.327, 17.314], [-9.127, 0.327, 17.324], [-12.934, 0.327, 17.326], [-1.534, 4.09, 17.313], [-5.334, 4.09, 17.315], [-9.127, 4.091, 17.331], [-12.933, 4.092, 17.333], [-1.534, 0.327, 17.318], [-7.227, 2.208, 18.106], [-11.027, 2.208, 18.102], [-14.841, 2.208, 18.083], [-3.435, 5.972, 18.097], [-7.226, -1.556, 18.106], [-11.026, -1.554, 18.103], [-14.841, -1.555, 18.085], [-3.435, 2.208, 18.096], [-7.226, 0.326, 19.846], [-11.021, 0.325, 19.837], [-14.837, 0.327, 19.82], [-3.439, 4.087, 19.836], [-7.227, 4.088, 19.85], [-11.022, 4.09, 19.838], [-14.836, -3.44, 19.821], [-3.436, 0.327, 19.837], [-9.125, 2.202, 20.618], [-12.934, 2.201, 20.586], [-1.53, 5.967, 20.587], [-5.334, 5.973, 20.614], [-9.121, -1.552, 20.624], [-12.933, -1.551, 20.582], [-1.524, 2.21, 20.577], [-5.334, 2.206, 20.634]]}, "structure_relaxed_in_r2scan": {"lattice_angstrom": [[0.0, 7.528, 0.0], [-15.211, -3.764, 0.0], [4.988, 2.358, 40.122]], "species": ["Ge", "Ge", "Ge", "Ge", "Ge", "Ge", "Ge", "Ge", "Ge", "Ge", "Ge", "Ge", "Ge", "Ge", "Ge", "Ge", "Zr", "Zr", "Zr", "Zr", "Zr", "Zr", "Zr", "Zr", "Ge", "Se", "Se", "Se", "Se", "Se", "Se", "Se", "Se", "Cd", "Cd", "Cd", "Cd", "Cd", "Cd", "Cd", "Se", "Se", "Se", "Se", "Se", "Se", "Se", "Cd", "Cd", "Cd", "Cd", "Cd", "Cd", "Cd", "Se", "Se", "Se", "Se", "Se", "Se", "Se", "Cd", "Cd", "Cd", "Cd", "Cd", "Cd", "Cd", "Se", "Se", "Se", "Se", "Se", "Se", "Se", "Cd", "Cd", "Cd", "Cd", "Cd", "Cd", "Cd", "Se", "Se", "Se", "Se", "Se", "Se", "Se", "Cd", "Cd", "Cd", "Cd", "Cd", "Cd", "Cd", "Se", "Se", "Se", "Se", "Se", "Se", "Se", "Cd", "Cd", "Cd", "Cd", "Cd", "Cd", "Cd", "Se", "Se", "Se", "Se", "Se", "Se", "Se", "Cd", "Cd", "Cd", "Cd", "Cd", "Cd", "Cd", "Se", "Se", "Se", "Se", "Se", "Se", "Se", "Se", "Zr", "Zr", "Zr", "Zr", "Zr", "Zr", "Zr", "Zr", "Ge", "Ge", "Ge", "Ge", "Ge", "Ge", "Ge", "Ge", "Ge", "Ge", "Ge", "Ge", "Ge", "Ge", "Ge", "Ge", "Zr", "Zr", "Zr", "Zr", "Zr", "Zr", "Zr", "Zr", "Ge", "Ge", "Ge", "Ge", "Ge", "Ge", "Ge", "Ge", "Ge", "Ge", "Ge", "Ge", "Ge", "Ge", "Ge", "Ge", "Zr", "Zr", "Zr", "Zr", "Zr", "Zr", "Zr", "Zr"], "cartesian_positions_angstrom": [[-2.719, 5.498, -17.386], [-4.609, -0.141, -17.375], [-6.518, 5.502, -17.369], [-0.82, -0.136, -17.363], [-0.817, 3.603, -17.364], [-8.406, 3.612, -17.348], [-14.104, 1.73, -17.335], [-4.62, 3.614, -17.359], [-6.503, 1.732, -17.337], [-8.416, -0.15, -17.34], [-2.719, 1.735, -17.343], [-10.302, 1.722, -17.312], [-10.312, -2.03, -17.306], [-12.208, 3.617, -17.288], [-14.124, -2.029, -17.3], [-12.214, -0.153, -17.285], [-0.845, 5.491, -15.243], [-4.61, 5.527, -15.239], [-8.401, -2.033, -15.202], [-8.393, 1.709, -15.164], [-4.602, 1.721, -15.158], [-12.198, 1.711, -15.129], [-0.844, 1.733, -15.167], [-12.229, -2.025, -15.05], [-10.256, -0.159, -14.302], [-10.201, 3.578, -14.198], [-14.265, 3.529, -14.187], [-14.225, -0.046, -14.162], [-2.737, 3.677, -14.183], [-6.454, 3.682, -14.153], [-6.438, -0.204, -14.136], [-2.73, -0.194, -14.145], [-12.341, -2.067, -12.243], [-8.899, 0.669, -12.067], [-4.494, 1.031, -11.952], [-12.222, 0.533, -11.841], [-14.914, -2.681, -11.797], [-1.967, 2.603, -11.762], [-11.299, 3.09, -11.667], [-6.973, 2.619, -11.672], [-8.764, -0.078, -9.411], [-4.367, -0.023, -9.393], [-15.168, 3.763, -9.32], [-2.215, 3.779, -9.342], [-6.507, 3.758, -9.287], [-13.107, 0.055, -9.252], [-10.768, 3.726, -9.138], [-15.269, -1.253, -8.412], [-10.951, -1.234, -8.438], [-13.007, 2.533, -8.387], [-6.554, -1.229, -8.455], [-8.612, 2.382, -8.399], [-2.175, 6.315, -8.464], [-4.344, 2.466, -8.418], [-15.211, -1.255, -5.757], [-10.865, -1.255, -5.757], [-13.038, 2.509, -5.757], [-6.519, -1.255, -5.757], [-8.692, 2.509, -5.757], [-2.173, 6.273, -5.757], [-4.346, 2.509, -5.757], [-13.038, 0.0, -4.877], [-8.692, 0.0, -4.877], [-10.865, 3.764, -4.877], [-4.346, 0.0, -4.877], [-6.519, 3.764, -4.877], [0.0, 0.0, -4.877], [-2.173, 3.764, -4.877], [-13.038, 0.0, -2.212], [-8.692, 0.0, -2.212], [-10.865, 3.764, -2.212], [-4.346, 0.0, -2.212], [-6.519, 3.764, -2.212], [0.0, 0.0, -2.212], [-2.173, 3.764, -2.212], [-15.211, -1.255, -1.332], [-10.865, -1.255, -1.332], [-13.038, 2.509, -1.332], [-6.519, -1.255, -1.332], [-8.692, 2.509, -1.332], [-2.173, 6.273, -1.332], [-4.346, 2.509, -1.332], [-15.211, -1.255, 1.332], [-10.865, -1.255, 1.332], [-13.038, 2.509, 1.332], [-6.519, -1.255, 1.332], [-8.692, 2.509, 1.332], [-2.173, 6.273, 1.332], [-4.346, 2.509, 1.332], [-13.038, 0.0, 2.212], [-8.692, 0.0, 2.212], [-10.865, 3.764, 2.212], [-4.346, 0.0, 2.212], [-6.519, 3.764, 2.212], [0.0, 0.0, 2.212], [-2.173, 3.764, 2.212], [-13.038, 0.0, 4.877], [-8.692, 0.0, 4.877], [-10.865, 3.764, 4.877], [-4.346, 0.0, 4.877], [-6.519, 3.764, 4.877], [0.0, 0.0, 4.877], [-2.173, 3.764, 4.877], [-15.211, -1.255, 5.757], [-10.865, -1.255, 5.757], [-13.038, 2.509, 5.757], [-6.519, -1.255, 5.757], [-8.692, 2.509, 5.757], [-2.173, 6.273, 5.757], [-4.346, 2.509, 5.757], [-15.157, -1.261, 8.432], [-10.889, -1.27, 8.439], [-13.049, 2.601, 8.432], [-6.6, -1.252, 8.424], [-8.639, 2.572, 8.423], [-2.247, 6.314, 8.419], [-4.258, 2.523, 8.419], [-13.019, 0.085, 9.236], [-8.753, 0.063, 9.246], [-2.09, 3.81, 9.259], [-4.443, 0.024, 9.29], [-6.424, 3.778, 9.32], [-10.83, 3.781, 9.459], [-0.067, 0.015, 9.397], [-1.445, 0.329, 11.866], [-9.202, 4.098, 11.875], [-5.403, 4.085, 11.874], [-12.912, 4.109, 11.891], [-5.272, 0.32, 11.882], [-1.558, 4.083, 11.903], [-9.114, 0.322, 11.915], [-12.936, 0.326, 11.924], [-3.423, 5.976, 13.007], [-3.425, 2.204, 13.01], [-7.242, -1.568, 13.017], [-7.246, 2.22, 13.01], [-14.819, 2.235, 13.014], [-14.82, -1.575, 13.023], [-11.041, -1.576, 13.032], [-11.041, 2.238, 13.017], [-5.326, 5.973, 15.112], [-5.333, 2.209, 15.112], [-1.526, 5.971, 15.115], [-3.44, 4.092, 15.119], [-7.221, 0.328, 15.123], [-1.531, 2.211, 15.118], [-3.419, 0.325, 15.122], [-9.128, 2.207, 15.128], [-14.84, 0.329, 15.124], [-9.127, -1.553, 15.13], [-12.934, 2.208, 15.134], [-11.03, 0.327, 15.133], [-7.242, 4.092, 15.131], [-12.934, -1.55, 15.138], [-14.83, -3.436, 15.14], [-11.034, 4.093, 15.15], [-5.331, 0.325, 17.312], [-9.125, 0.328, 17.324], [-12.934, 0.329, 17.321], [-1.53, 4.091, 17.31], [-5.332, 4.09, 17.316], [-9.127, 4.091, 17.327], [-12.933, 4.092, 17.328], [-1.529, 0.325, 17.315], [-7.226, 2.209, 18.103], [-11.028, 2.209, 18.095], [-14.839, 2.208, 18.07], [-3.432, 5.971, 18.089], [-7.225, -1.555, 18.098], [-11.028, -1.554, 18.092], [-14.842, -1.554, 18.074], [-3.433, 2.209, 18.089], [-7.227, 0.327, 19.85], [-11.023, 0.326, 19.837], [-14.841, 0.33, 19.819], [-3.439, 4.089, 19.838], [-7.229, 4.089, 19.856], [-11.023, 4.092, 19.839], [-14.839, -3.438, 19.819], [-3.437, 0.326, 19.834], [-9.13, 2.203, 20.598], [-12.935, 2.204, 20.565], [-1.529, 5.971, 20.576], [-5.334, 5.974, 20.599], [-9.124, -1.551, 20.602], [-12.938, -1.55, 20.565], [-1.527, 2.21, 20.568], [-5.333, 2.206, 20.613]]}}, {"contact_face": "(010)", "contact_strains_percent": [-0.2, -4.9], "area_angstrom2": 81.8, "formula": "Cd35Ge36Se42Zr24", "electron_barrier_eV": -0.55, "hole_barrier_eV": 1.97, "interface_energy_J_per_m2": -0.7, "rough_electron_barrier_at_the_opposite_face_eV": 0.15, "k_mesh": [4, 4, 1], "largest_force_eV_per_angstrom": 0.056, "relaxation_settled": true, "thickest_mixed_layer_angstrom": 0.0, "contact_atoms": 60, "contact_atoms_over_3.6_angstrom_from_the_semiconductors": 48, "structure_from_the_learned_potential": {"lattice_angstrom": [[0.0, 7.528, 0.0], [-10.865, -3.764, 0.0], [0.874, 2.76, 40.23]], "species": ["Ge", "Ge", "Ge", "Ge", "Ge", "Ge", "Ge", "Ge", "Ge", "Ge", "Ge", "Ge", "Zr", "Zr", "Zr", "Zr", "Zr", "Zr", "Se", "Se", "Se", "Se", "Se", "Se", "Cd", "Cd", "Cd", "Cd", "Cd", "Se", "Se", "Se", "Se", "Se", "Cd", "Cd", "Cd", "Cd", "Cd", "Se", "Se", "Se", "Se", "Se", "Cd", "Cd", "Cd", "Cd", "Cd", "Se", "Se", "Se", "Se", "Se", "Cd", "Cd", "Cd", "Cd", "Cd", "Se", "Se", "Se", "Se", "Se", "Cd", "Cd", "Cd", "Cd", "Cd", "Se", "Se", "Se", "Se", "Se", "Cd", "Cd", "Cd", "Cd", "Cd", "Se", "Se", "Se", "Se", "Se", "Cd", "Cd", "Cd", "Cd", "Cd", "Se", "Se", "Se", "Se", "Se", "Se", "Zr", "Zr", "Zr", "Zr", "Zr", "Zr", "Ge", "Ge", "Ge", "Ge", "Ge", "Ge", "Ge", "Ge", "Ge", "Ge", "Ge", "Ge", "Zr", "Zr", "Zr", "Zr", "Zr", "Zr", "Ge", "Ge", "Ge", "Ge", "Ge", "Ge", "Ge", "Ge", "Ge", "Ge", "Ge", "Ge", "Zr", "Zr", "Zr", "Zr", "Zr", "Zr"], "cartesian_positions_angstrom": [[-3.634, 1.345, -17.267], [-7.272, 1.345, -17.249], [-7.26, -2.418, -17.239], [-0.012, 1.347, -17.234], [-5.445, 3.23, -17.24], [-3.631, 5.108, -17.241], [-5.449, -0.541, -17.238], [-0.021, 5.108, -17.214], [-1.827, 3.234, -17.215], [-1.827, -0.539, -17.21], [-9.074, 3.226, -17.2], [-9.075, -0.533, -17.198], [-5.456, 1.341, -15.11], [-1.832, 1.365, -15.075], [-5.429, 5.108, -15.055], [-9.058, -2.423, -15.028], [-1.84, 5.093, -14.999], [-9.092, 1.344, -14.991], [-7.203, 3.199, -14.023], [-3.644, -0.476, -14.005], [-7.245, -0.506, -13.992], [-3.658, 3.182, -13.964], [-0.05, 7.032, -13.946], [-0.036, 3.178, -13.896], [-1.982, 4.613, -11.936], [-8.946, 0.947, -11.926], [-6.992, 4.625, -11.632], [-9.724, -3.074, -11.658], [-4.758, -1.37, -11.653], [-8.697, 0.005, -9.415], [-2.137, 3.766, -9.401], [-4.354, -0.01, -9.369], [-0.053, 0.001, -9.358], [-6.555, 3.7, -9.149], [-10.848, -1.264, -8.41], [-6.507, -1.252, -8.392], [-8.787, 2.48, -8.38], [-2.23, 6.253, -8.401], [-4.305, 2.504, -8.427], [-10.865, -1.255, -5.757], [-6.519, -1.255, -5.757], [-8.692, 2.509, -5.757], [-2.173, 6.273, -5.757], [-4.346, 2.509, -5.757], [-8.692, 0.0, -4.877], [-4.346, 0.0, -4.877], [-6.519, 3.764, -4.877], [0.0, 0.0, -4.877], [-2.173, 3.764, -4.877], [-8.692, 0.0, -2.212], [-4.346, 0.0, -2.212], [-6.519, 3.764, -2.212], [0.0, 0.0, -2.212], [-2.173, 3.764, -2.212], [-10.865, -1.255, -1.332], [-6.519, -1.255, -1.332], [-8.692, 2.509, -1.332], [-2.173, 6.273, -1.332], [-4.346, 2.509, -1.332], [-10.865, -1.255, 1.332], [-6.519, -1.255, 1.332], [-8.692, 2.509, 1.332], [-2.173, 6.273, 1.332], [-4.346, 2.509, 1.332], [-8.692, 0.0, 2.212], [-4.346, 0.0, 2.212], [-6.519, 3.764, 2.212], [0.0, 0.0, 2.212], [-2.173, 3.764, 2.212], [-8.692, 0.0, 4.877], [-4.346, 0.0, 4.877], [-6.519, 3.764, 4.877], [0.0, 0.0, 4.877], [-2.173, 3.764, 4.877], [-10.865, -1.255, 5.757], [-6.519, -1.255, 5.757], [-8.692, 2.509, 5.757], [-2.173, 6.273, 5.757], [-4.346, 2.509, 5.757], [-10.91, -1.233, 8.443], [-6.526, -1.175, 8.455], [-8.654, 2.518, 8.448], [-2.14, 6.315, 8.446], [-4.368, 2.513, 8.453], [-6.51, 3.836, 9.234], [-2.213, 3.806, 9.248], [-10.813, -3.737, 9.272], [-8.747, 0.028, 9.331], [-4.314, 0.032, 9.373], [-9.97, 0.345, 11.894], [-6.378, 0.361, 11.9], [-2.81, 0.35, 11.891], [-10.04, -3.427, 11.912], [-2.752, 4.1, 11.924], [-6.395, 4.1, 11.94], [-0.956, 2.224, 13.038], [-0.963, 5.994, 13.038], [-8.191, -1.521, 13.044], [-8.194, 2.212, 13.046], [-4.583, 2.21, 13.052], [-4.584, -1.517, 13.05], [-8.202, 4.11, 15.182], [-0.953, 4.11, 15.179], [-0.961, 0.346, 15.181], [-4.577, 4.111, 15.187], [-8.197, 0.346, 15.192], [-4.58, 0.347, 15.199], [-10.011, -1.537, 15.203], [-10.013, 2.227, 15.204], [-2.767, 5.991, 15.209], [-2.766, 2.227, 15.211], [-6.39, -1.537, 15.215], [-6.39, 2.228, 15.219], [-2.766, 4.11, 17.4], [-6.391, 4.11, 17.403], [-10.01, -3.418, 17.395], [-2.765, 0.346, 17.403], [-6.391, 0.346, 17.409], [-10.011, 0.346, 17.397], [-4.577, -1.538, 18.238], [-8.203, -1.538, 18.238], [-0.953, 2.227, 18.234], [-4.577, 2.228, 18.238], [-8.203, 2.227, 18.238], [-0.953, 5.99, 18.234], [-4.577, 4.104, 19.966], [-8.202, 4.105, 19.964], [-0.945, 0.341, 19.96], [-4.578, 0.341, 19.963], [-8.203, 0.34, 19.966], [-0.947, 4.104, 19.964], [-6.393, -1.542, 20.799], [-10.007, -1.544, 20.813], [-2.76, 2.218, 20.792], [-6.394, 2.22, 20.798], [-10.007, 2.224, 20.811], [-2.76, 5.99, 20.787]]}, "structure_relaxed_in_r2scan": {"lattice_angstrom": [[0.0, 7.528, 0.0], [-10.865, -3.764, 0.0], [0.875, 2.763, 40.244]], "species": ["Ge", "Ge", "Ge", "Ge", "Ge", "Ge", "Ge", "Ge", "Ge", "Ge", "Ge", "Ge", "Zr", "Zr", "Zr", "Zr", "Zr", "Zr", "Se", "Se", "Se", "Se", "Se", "Se", "Cd", "Cd", "Cd", "Cd", "Cd", "Se", "Se", "Se", "Se", "Se", "Cd", "Cd", "Cd", "Cd", "Cd", "Se", "Se", "Se", "Se", "Se", "Cd", "Cd", "Cd", "Cd", "Cd", "Se", "Se", "Se", "Se", "Se", "Cd", "Cd", "Cd", "Cd", "Cd", "Se", "Se", "Se", "Se", "Se", "Cd", "Cd", "Cd", "Cd", "Cd", "Se", "Se", "Se", "Se", "Se", "Cd", "Cd", "Cd", "Cd", "Cd", "Se", "Se", "Se", "Se", "Se", "Cd", "Cd", "Cd", "Cd", "Cd", "Se", "Se", "Se", "Se", "Se", "Se", "Zr", "Zr", "Zr", "Zr", "Zr", "Zr", "Ge", "Ge", "Ge", "Ge", "Ge", "Ge", "Ge", "Ge", "Ge", "Ge", "Ge", "Ge", "Zr", "Zr", "Zr", "Zr", "Zr", "Zr", "Ge", "Ge", "Ge", "Ge", "Ge", "Ge", "Ge", "Ge", "Ge", "Ge", "Ge", "Ge", "Zr", "Zr", "Zr", "Zr", "Zr", "Zr"], "cartesian_positions_angstrom": [[-3.644, 1.345, -17.293], [-7.282, 1.342, -17.269], [-7.264, -2.422, -17.259], [-0.014, 1.346, -17.258], [-5.453, 3.228, -17.258], [-3.637, 5.109, -17.257], [-5.455, -0.545, -17.259], [-0.028, 5.109, -17.229], [-1.831, 3.23, -17.235], [-1.832, -0.54, -17.23], [-9.078, 3.228, -17.216], [-9.078, -0.538, -17.214], [-5.463, 1.331, -15.13], [-1.836, 1.366, -15.095], [-5.435, 5.096, -15.085], [-9.065, -2.417, -15.043], [-1.848, 5.088, -15.019], [-9.095, 1.339, -15.013], [-7.207, 3.184, -14.053], [-3.646, -0.466, -14.04], [-7.247, -0.518, -14.003], [-3.668, 3.167, -13.988], [-0.064, 7.027, -13.966], [-0.043, 3.174, -13.906], [-1.973, 4.678, -11.93], [-8.974, 1.003, -11.929], [-6.951, 4.666, -11.68], [-9.692, -3.108, -11.683], [-4.632, -1.437, -11.654], [-8.693, 0.008, -9.389], [-2.129, 3.754, -9.364], [-4.344, -0.005, -9.362], [-0.055, 0.002, -9.359], [-6.557, 3.705, -9.14], [-10.832, -1.266, -8.426], [-6.506, -1.25, -8.418], [-8.784, 2.483, -8.4], [-2.225, 6.244, -8.417], [-4.309, 2.516, -8.451], [-10.865, -1.255, -5.757], [-6.519, -1.255, -5.757], [-8.692, 2.509, -5.757], [-2.173, 6.273, -5.757], [-4.346, 2.509, -5.757], [-8.692, 0.0, -4.877], [-4.346, 0.0, -4.877], [-6.519, 3.764, -4.877], [0.0, 0.0, -4.877], [-2.173, 3.764, -4.877], [-8.692, 0.0, -2.212], [-4.346, 0.0, -2.212], [-6.519, 3.764, -2.212], [0.0, 0.0, -2.212], [-2.173, 3.764, -2.212], [-10.865, -1.255, -1.332], [-6.519, -1.255, -1.332], [-8.692, 2.509, -1.332], [-2.173, 6.273, -1.332], [-4.346, 2.509, -1.332], [-10.865, -1.255, 1.332], [-6.519, -1.255, 1.332], [-8.692, 2.509, 1.332], [-2.173, 6.273, 1.332], [-4.346, 2.509, 1.332], [-8.692, 0.0, 2.212], [-4.346, 0.0, 2.212], [-6.519, 3.764, 2.212], [0.0, 0.0, 2.212], [-2.173, 3.764, 2.212], [-8.692, 0.0, 4.877], [-4.346, 0.0, 4.877], [-6.519, 3.764, 4.877], [0.0, 0.0, 4.877], [-2.173, 3.764, 4.877], [-10.865, -1.255, 5.757], [-6.519, -1.255, 5.757], [-8.692, 2.509, 5.757], [-2.173, 6.273, 5.757], [-4.346, 2.509, 5.757], [-10.902, -1.224, 8.423], [-6.522, -1.173, 8.43], [-8.658, 2.512, 8.43], [-2.154, 6.327, 8.424], [-4.365, 2.499, 8.435], [-6.506, 3.836, 9.231], [-2.212, 3.814, 9.254], [-10.824, -3.733, 9.285], [-8.726, 0.021, 9.387], [-4.332, 0.026, 9.467], [-9.982, 0.343, 11.878], [-6.383, 0.359, 11.879], [-2.797, 0.347, 11.876], [-10.032, -3.426, 11.894], [-2.754, 4.102, 11.906], [-6.391, 4.103, 11.918], [-0.959, 2.221, 13.052], [-0.96, 5.993, 13.049], [-8.194, -1.518, 13.046], [-8.193, 2.208, 13.056], [-4.583, 2.204, 13.06], [-4.584, -1.513, 13.045], [-8.204, 4.107, 15.177], [-0.95, 4.107, 15.177], [-0.964, 0.344, 15.179], [-4.575, 4.107, 15.178], [-8.198, 0.342, 15.186], [-4.582, 0.343, 15.19], [-10.01, -1.541, 15.198], [-10.015, 2.227, 15.2], [-2.767, 5.989, 15.201], [-2.764, 2.226, 15.205], [-6.39, -1.541, 15.205], [-6.391, 2.229, 15.211], [-2.767, 4.107, 17.402], [-6.39, 4.108, 17.403], [-10.011, -3.421, 17.4], [-2.767, 0.341, 17.404], [-6.39, 0.341, 17.406], [-10.011, 0.341, 17.399], [-4.578, -1.539, 18.24], [-8.202, -1.539, 18.241], [-0.954, 2.225, 18.238], [-4.578, 2.225, 18.24], [-8.202, 2.224, 18.243], [-0.955, 5.987, 18.239], [-4.582, 4.108, 19.951], [-8.206, 4.108, 19.958], [-0.952, 0.342, 19.954], [-4.582, 0.342, 19.954], [-8.205, 0.342, 19.954], [-0.95, 4.107, 19.95], [-6.396, -1.537, 20.783], [-10.012, -1.539, 20.795], [-2.765, 2.224, 20.775], [-6.396, 2.223, 20.784], [-10.008, 2.225, 20.799], [-2.764, 5.989, 20.773]]}}], "notes_on_the_results": {"notes": ["in cells 1, 2 and 3 the two interfaces together are rich in the semiconductor's anions, as the search could choose among a face's endings and add atoms; a real contact with fewer to draw on could have another barrier", "at electron barriers under 0.16 eV the Fermi level is inside r²SCAN's own conduction band, whose electrons may hold the barrier up", "a negative interface energy may mean that the two crystals gain by reacting, or may come from where a free chemical potential was put in its range. The barrier is that of the arrangements found, and another search could give a different one", "the search could add or remove atoms at the chemical potentials given, as if from a reservoir, and the interface energy includes what that gained; had the two crystals been their only source, with pure elements left over, the same cells would give 0.39 J/m², or less if those elements reacted in turn", "the calculated gap is 0.2 to 0.4 eV narrower than the measured one"]}, "run_times": ["structure search with the learned potential PET-MAD, 4 runs (137 to 188 atoms): 820 to 1,640 s each on 16 vCPUs (AMD EPYC).", "r²SCAN relaxation in our DFT code, 2 runs (137 to 138 atoms): 264 to 267 s each on 16 vCPUs (AMD EPYC, Intel Xeon).", "r²SCAN single point in our DFT code (138 atoms): 545 s on 60 vCPUs (AMD EPYC).", "r²SCAN relaxation in our DFT code (188 atoms): 340 s on 60 vCPUs (Intel Xeon).", "r²SCAN single point in our DFT code, 2 runs (137 to 188 atoms): 162 to 240 s each on 60 vCPUs (AMD EPYC)."]}